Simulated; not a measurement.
{"formula": "Ca6TeSe5", "space_group": "C2/m", "property": "Seebeck coefficient against doping and temperature", "of": {"carriers": "holes"}, "method": {"name": "Boltzmann equation at a constant relaxation time, on r²SCAN's bands with spin–orbit coupling and without rVV10", "program": "The DFT code and BoltzTraP2 26.3.1", "known_error": "In our only tests with gaps over 1 eV in r²SCAN, on three oxides and TiCoSb, whose gaps reach 2.2 eV, it fell short of all 14 measured coefficients, typically by a third."}, "notes": ["BoltzTraP2 interpolated the bands from 405 k-points that symmetry leaves distinct, and misses further points near the edges by about 2 meV.", "Each mass is that of one parabolic band with as many holes and the same conductivity or Seebeck coefficient.", "The values without an axis are for grains of all orientations side by side. In so low a symmetry the axes are the conductivity's principal ones, which are found anew at each doping and temperature.", "While one sign of carrier conducts, the coefficient depends on how the relaxation time changes with energy, and not on its length. The second set of values has scattering in proportion to the density of states, which in doped crystals missed measurements by more, nearly always falling short, and sometimes had the wrong sign.", "The highest power factor is sought among the dopings of 10¹⁷ to 10²¹ per cm³ that give the coefficient the carriers' own sign, and leave the Fermi level within 0.5 eV of the gap.", "Doping only moves the Fermi level in the static crystal's bands, which is crude at 10²¹ per cm³. Phonon drag and polarons are left out, and whether the crystal can be so doped or so heated isn't calculated.", "The remaining notes are on the crystal's structure and ground state.", "The gap in r²SCAN+rVV10 is typically 20 to 30% too narrow, by our tests.", "With spin–orbit coupling a gap in r²SCAN+rVV10 is usually too narrow, so it needn't be nearer the real one than the gap without."], "structure": {"cell": {"a": 7.333, "b": 12.696, "c": 7.328, "beta": 109.5}, "sites": [["Ca", "4i", 0.2591, 0, 0.7443], ["Ca", "8j", 0.2427, 0.3277, 0.7452], ["Te", "2a", 0, 0, 0], ["Se", "2d", 0, 0.5, 0.5], ["Se", "4g", 0, 0.3334, 0], ["Se", "4h", 0, 0.1649, 0.5]], "relaxed_in": "r²SCAN+rVV10", "starting_structure": "a calculated one from the Alexandria database"}, "values": {"net_doping_per_cm3": [1e+18, 1e+19, 1e+20, 1e+21], "seebeck_coefficient_microvolt_per_K": {"300 K": [479, 285, 117, 31], "600 K": [576, 378, 192, 62], "900 K": [632, 435, 243, 88]}, "seebeck_coefficient_with_scattering_by_density_of_states_microvolt_per_K": {"300 K": [402, 218, 75, 4], "600 K": [509, 314, 135, 12], "900 K": [565, 368, 179, 27]}, "seebeck_coefficient_by_axis_microvolt_per_K": {"best conducting": {"300 K": [470, 278, 116, 31], "600 K": [573, 376, 191, 62], "900 K": [632, 434, 243, 89]}, "second": {"300 K": [482, 288, 118, 31], "600 K": [578, 380, 193, 62], "900 K": [633, 436, 243, 88]}, "third": {"300 K": [486, 290, 117, 31], "600 K": [576, 379, 192, 61], "900 K": [632, 435, 243, 87]}}, "conductivity_over_relaxation_time_1e18_per_ohm_m_s": {"300 K": [0.043, 0.43, 4.0, 29], "600 K": [0.039, 0.39, 3.7, 28], "900 K": [0.035, 0.35, 3.4, 25]}, "conductivity_over_relaxation_time_by_axis_1e18_per_ohm_m_s": {"best conducting": {"300 K": [0.047, 0.46, 4.2, 30], "600 K": [0.041, 0.41, 3.9, 29], "900 K": [0.036, 0.36, 3.5, 26]}, "second": {"300 K": [0.041, 0.41, 4.0, 29], "600 K": [0.038, 0.38, 3.7, 27], "900 K": [0.034, 0.34, 3.3, 25]}, "third": {"300 K": [0.041, 0.41, 3.9, 28], "600 K": [0.038, 0.38, 3.6, 27], "900 K": [0.034, 0.34, 3.3, 25]}}, "fermi_level_below_the_valence_band_top_eV": {"300 K": [-0.07, -0.01, 0.08, 0.33], "600 K": [-0.21, -0.09, 0.05, 0.31], "900 K": [-0.37, -0.19, 0.0, 0.29]}, "conductivity_mass_in_electron_masses": {"300 K": [0.66, 0.66, 0.7, 0.98], "600 K": [0.72, 0.73, 0.75, 1.0], "900 K": [0.81, 0.81, 0.84, 1.1]}, "seebeck_mass_in_electron_masses": {"300 K": [0.89, 0.9, 0.94, 1.0], "600 K": [0.94, 0.95, 0.96, 1.0], "900 K": [0.98, 0.98, 0.99, 1.0]}, "highest_power_factor_over_relaxation_time_1e10_W_per_m_K2_s": {"300 K": 5.6, "600 K": 15, "900 K": 24}, "doping_at_that_power_factor_per_cm3": {"300 K": 7e+19, "600 K": 2e+20, "900 K": 3e+20}, "seebeck_coefficient_at_that_power_factor_microvolt_per_K": {"300 K": 136, "600 K": 141, "900 K": 152}, "gap_of_these_bands_eV": 2.15}, "ground_state": {"method": "r²SCAN+rVV10", "program": "dft", "energy_above_hull_meV_per_atom": 16, "magnetic_order": "none"}, "notes_on_the_results": {"notes": ["The bands have a gap of 2.15 eV, against a gap of 2.31 eV without spin–orbit coupling.", "Within 0.3 eV of their top, the valence bands have maxima at Γ (one valley) and at Γ (one valley, 0.02 eV lower)."]}, "run_times": {"this_property": ["r²SCAN single point, 2 runs (12 atoms): 16 s (36 k-points) and 24 s (5×5×5 k-mesh) on 4 vCPUs (AMD EPYC).", "r²SCAN single point with band energies (12 atoms, 36 k-points, bands at 84 k-points): 14 s on 16 vCPUs (AMD EPYC).", "r²SCAN single point with band energies (12 atoms, 36 k-points, bands at 33 k-points): 23 s on 4 vCPUs (AMD EPYC).", "r²SCAN+SOC single point with band energies, 3 runs (12 atoms, 36 k-points): from 29 s (bands at 39 k-points) to 2.6 min (bands at 205 k-points) on 16 vCPUs (AMD EPYC), summing to 4.9 min.", "BoltzTraP2, band interpolation and Boltzmann transport (12 atoms, 7 bands, 405 irreducible k-points): 5 s on 4 vCPUs (AMD EPYC).", "BoltzTraP2, band interpolation and search for valleys (12 atoms, 7 bands, 405 irreducible k-points): 3 s on 4 vCPUs (AMD EPYC).", "Together these used 87 vCPU-minutes."]}}